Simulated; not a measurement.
{"formula": "Ba2OSe", "space_group": "Pmn2_1", "property": "point defect", "of": {"defect": "F on Se's site"}, "method": {"name": "r²SCAN+rVV10 supercell at one k-point, searched from several starting structures in PBEsol, relaxed in VASP, given its energies by single points in our DFT code, corrected for its size, and set against HSE06's band edges", "program": "VASP 6.6.1 for the supercells' structures, with our DFT code for their energies, our DFT code for the band edges and the permittivity, and pydefect 0.10.1 for the correction", "known_error": "Twenty donors' levels were 0.15 eV from measured ones on average, but the seven deeper than 0.1 eV were 0.4 off and the worst 1.4; formation energies were 0.5 eV off for Schottky and Frenkel pairs, nearly all in halides, and a like calculation of neutral oxygen vacancies was 0.8 eV off. All those tests but the oxygen vacancies' had VASP's energies for the supercells, and not our DFT code's. The cells weren't relaxed again in our DFT code, which would usually change the energies only slightly."}, "notes": ["Charges from +1 to −1 were calculated, in a supercell of 48 atoms whose images lie 10.7 Å apart. There, at one mean-value k-point, away from Γ, VASP relaxed eleven defect structures with PBEsol, and then, with r²SCAN+rVV10, the best at each charge that the defect held. A relaxation stops, often at its first step in the second functional, once it is predicted to gain under 4 meV more in the first or 8 meV in the second, and that gain is counted. One that runs out of steps may have up to 50 meV left. The size correction (after Kumagai and Oba) uses a static permittivity of 13 to 22 by axis.", "The remaining notes are on the crystal's structure and ground state.", "The gap in r²SCAN+rVV10 is typically 20 to 30% too narrow, by our tests."], "caution": "Some of these results are doubtful; see the notes after them.", "values": {"host_band_gap_eV": 2.9, "stable_charges": [1, 0], "further_charges_may_be_stable": true, "transition_levels": [{"charges": "+1/0", "above_valence_band_eV": 2.77, "below_conduction_band_eV": 0.13}], "formation_energy_with_fermi_level_at_valence_band_top_eV": {"+1": -2.24, "0": 0.53, "-1": 4.36}, "formation_energy_with_fermi_level_in_mid_gap_eV": -0.79, "growth_for_these_energies": {"favours_the_defect": "most", "chemical_potentials_from_elements_at_0_K_eV": {"F": -6.33, "Se": -4.79}, "in_equilibrium_with": ["the phases into which the crystal would decompose, in its place", "elemental Ba", "solid BaSe from the Materials Project", "solid BaF₂ from the Materials Project"]}, "unpaired_electrons": {"+1": 0, "0": 1}}, "structure": {"cell": {"a": 4.107, "b": 8.483, "c": 6.553}, "sites": [["Ba", "2a", 0, 0.07, 0], ["Ba", "2a", 0, 0.6508, 0.0856], ["O", "2a", 0, 0.1251, 0.6207], ["Se", "2a", 0, 0.6479, 0.5933]], "relaxed_in": "r²SCAN+rVV10", "starting_structure": "a calculated one from the Open Quantum Materials Database"}, "ground_state": {"method": "r²SCAN+rVV10", "program": "our DFT code", "energy_above_hull_meV_per_atom": 104, "magnetic_order": "none"}, "notes_on_the_results": {"notes": ["Aligned by the mean electrostatic potential, HSE06's valence-band top lies 0.37 eV below r²SCAN+rVV10's, and its conduction-band bottom 0.29 eV above r²SCAN+rVV10's, whose gap is 2.24 eV with the supercell's settings. Unless it is said below, a deep level stays put while those edges move, so its depth changes by that edge's shift.", "The formation energies and levels are from single points in our DFT code with r²SCAN+rVV10, at the same k-point, on the structures that VASP relaxed: the perfect cell's and the defect's at charges of +1, 0 and −1. The elements' energies are our DFT code's too, as the chemical potentials are. The structures, the spins and the orbitals that decide which states count are VASP's. So are r²SCAN's own gap and band edges above.", "At a charge of +1, it has 3 Ba at 2.67 Å, where Se had 6 Ba at 3.21 to 3.33 Å (of which 3 Ba are now 4.01 to 4.08 Å away), and lies 0.9 Å off the site. At a charge of 0, with one unpaired electron and 75% of the atoms' spin on four Ba, it has 3 Ba at 2.64 Å, where Se had 6 Ba at 3.21 to 3.33 Å (of which 3 Ba are now 3.78 to 4.09 Å away), and lies 1.2 Å off the site.", "These energies put the crystal 104 meV per atom above its competing phases of other formulas, so it is taken as level with them, which narrows the chemical potentials' range or fixes them.", "At a charge of −1 the extra electrons spread widely from each of the search's usual starting structures that settled in PBEsol, whose conduction band lies too low. So four distorted starting structures were relaxed again at a k-point where that band lies 0.37 eV higher. None gave a settled structure with those electrons localised in the gap. A DX centre isn't ruled out.", "F₂ and O₂ are taken as no richer than at 1000 K and 1 bar, and all else is at 0 K. With the Fermi level less than 2.24 eV above the valence-band top its energy is below zero, so it would form until it had pushed the Fermi level back. No growth is in equilibrium with so unstable a crystal. Its own atoms' chemical potentials are on average 0.10 eV higher than those that are used, and one element's may be many times that, which would shift the formation energies, but not the levels.", "At a charge of −1, where it isn't stable, the last carriers may be the band's own, which only so small a cell holds near the defect. Only the nearest neighbours are listed, so longer bonds may be left out. HSE06 often makes so wide a gap too narrow, by a few tenths of an eV or, in the widest, by over 2 eV, so levels may lie further from one edge or both than is given, and one just inside the true gap may be missed. The edges' error also passes into the formation energies of charged states, and of those with a shallow or localised carrier.", "The remaining notes are on the crystal's structure and ground state.", "Another structure of this formula, one built by analogy with a form of Ba₂OTe, in space group P4/nmm, lies 75 meV per atom below the crystal."]}, "run_times": {"this_property": ["Our DFT code, r²SCAN single point, 2 runs (8 atoms): 15 s (54 k-points) and 27 s (168 k-points) on 4 vCPUs (Intel Xeon).", "Our DFT code, r²SCAN single point with band energies, 3 runs (8 atoms): from 15 s (54 k-points, bands at 4 k-points) to 45 s (54 k-points, bands at 84 k-points) on 4 vCPUs (Intel Xeon), summing to 77 s.", "Our DFT code, HSE06 single point with band energies (8 atoms, 54 k-points, bands at 4 k-points): 80 s on 16 vCPUs (Intel Xeon).", "Our DFT code, r²SCAN DFPT Γ-point phonons, permittivity and Born charges with their ground state (8 atoms, 72 k-points, further k-points of its own for the field's response): 55 s on 16 vCPUs (Intel Xeon).", "pydefect, finite-size charge corrections, 12 runs: 2 to 3 s each on 4 vCPUs (AMD EPYC), summing to 27 s.", "Our DFT code, r²SCAN+rVV10 single point, 4 runs (48 atoms, 1 k-point): from 19 s (charged cell) to 50 s on 4 vCPUs (Intel Xeon), summing to 2.0 min.", "Our DFT code, r²SCAN+rVV10 single point with band energies (8 atoms, 108 k-points, bands at 4 k-points): 32 s on 4 vCPUs (Intel Xeon).", "Its runs, timed or not, include those on the perfect crystal, and any on an element, but not those behind its hull of competing phases."]}}